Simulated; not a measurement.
{"formula": "Bi2Se3", "space_group": "R-3m", "property": "self-trapping of a carrier as a small polaron", "of": {"carrier": "electron"}, "method": {"name": "r²SCAN+rVV10 supercell at one k-point, searched from several distortions in PBEsol, with the carrier's self-interaction avoided by taking its energy from an orbital of the distorted, neutral cell and its forces from a run with a twentieth of it", "program": "VASP 6.6.1, with our DFT code for the permittivities", "known_error": "In 34 cases in oxides and halides, of which only three were free holes, it agreed with measurement on whether a carrier traps itself."}, "notes": ["A starting distortion around a single atom was calculated for Bi, and for no other element.", "The values leave out spin–orbit coupling.", "The remaining notes are on the crystal's structure and ground state.", "Without spin–orbit coupling, the gap in r²SCAN+rVV10 of a compound of Pb, Bi or Po can be far wider than the real one, as it is in PbTe and Bi₂Te₃.", "With spin–orbit coupling a gap in r²SCAN+rVV10 is usually too narrow, so it needn't be nearer the real one than the gap without."], "structure": {"cell": {"a": 4.144, "c": 29.345}, "sites": [["Bi", "6c", 0, 0, 0.3992], ["Se", "3a", 0, 0, 0], ["Se", "6c", 0, 0, 0.2145]], "relaxed_in": "r²SCAN+rVV10", "starting_structure": "a measured one from the Crystallography Open Database"}, "values": {"trapping_energy_eV": 0.0}, "ground_state": {"method": "r²SCAN+rVV10", "program": "our DFT code", "energy_above_hull_meV_per_atom": 0, "magnetic_order": "none"}, "notes_on_the_results": {"notes": ["The supercell has 50 atoms, and its images lie 11.0 Å apart. In that cell, at one mean-value k-point, away from Γ, VASP relaxed three starting distortions with PBEsol, in which none bound the electron, and then the likeliest of them with r²SCAN+rVV10. In r²SCAN+rVV10, at that k-point, the undistorted cell's lowest empty orbital is 63% on Bi and 37% on Se, counting only what lies within spheres about the atoms, which would miss much of it if it is s-like.", "No self-trapped electron was found. From the likeliest starting structure it spread too far to count as localised in both functionals, even when the forces that it exerts on the atoms were artificially increased. So the trapping energy is given as 0. A large polaron, wider than the cell, isn't ruled out."]}, "run_times": {"this_property": ["Our DFT code, r²SCAN single point, 2 runs (5 atoms): 5 s (100 k-points) and 8 s (338 k-points) on 4 vCPUs (AMD EPYC).", "Our DFT code, r²SCAN single point with band energies, 2 runs (5 atoms, 200 k-points): 8 s (bands at 7 k-points) and 13 s (bands at 104 k-points) on 4 vCPUs (AMD EPYC).", "Our DFT code, r²SCAN DFPT Γ-point phonons, permittivity and Born charges with their ground state (5 atoms, 338 k-points, further k-points of its own for the field's response): 59 s on 16 vCPUs (AMD EPYC)."]}}